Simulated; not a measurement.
{"formula": "HfTiAg2Ge4", "space_group": "P4mm", "property": "optical response and colour of a metal", "method": {"name": "r²SCAN", "program": "dft", "known_error": "In our tests on 21 metals, its reflectance near 633 nm missed the measured one by 4 percentage points in the median, but by 19 to 28 in copper, TiN and AuAl₂, and in an earlier test by 38 in VN."}, "notes": ["The spectrum is that of independent particles, without local fields or spin–orbit coupling. The free electrons' damping isn't calculated, but taken as 0.1 eV. The transitions between bands are smeared by 0.1 eV, and their lifetimes, which would smooth peaks and dips, are left out.", "A reflectance is a flat surface's at normal incidence, and the colour is that of its mirror reflection in daylight. They and ε are means over polarisations. The film is free-standing and has that mean ε, and the sunlight is AM1.5G. The sphere is far smaller than the wavelength, and a value for a range is a mean over photon energy.", "r²SCAN puts the filled d bands of Ag too high, so any transitions from them begin too low, in a true metal by some tenths of an eV.", "The lowest plasmon is taken as the first energy at which ε₁ rises through zero with an ε₂ under 2, or under 5 if that zero is sharp. The strongest peak of energy loss can lie far higher. Over 8 eV ε₁ often grazes zero, so the plasmon can be many eV wide, and another zero could have counted. Its energy hasn't been tested against measurement."], "structure": {"cell": {"a": 3.809, "c": 9.454}, "sites": [["Hf", "1a", 0, 0, 0], ["Ti", "1b", 0.5, 0.5, 0.4421], ["Ag", "2c", 0.5, 0, 0.7153], ["Ge", "1a", 0, 0, 0.5067], ["Ge", "1b", 0.5, 0.5, 0.927], ["Ge", "2c", 0.5, 0, 0.2293]], "relaxed_in": "r²SCAN", "starting_structure": "a calculated one from the Open Quantum Materials Database"}, "values": {"unscreened_plasma_energy_of_free_electrons_eV": 4.01, "least_unscreened_plasma_energy_over_polarisations_eV": 3.42, "polarisation_of_plasmon_and_onset": "across c", "lowest_plasmon_eV": 16.59, "interband_onset_eV": null, "reflectance_percent": {"450 nm": 54, "550 nm": 59, "633 nm": 60, "650 nm": 61}, "permittivity_at_633_nm": {"ε1": -2.7, "ε2": 26}, "interband_ε2": {"0.5 eV": 43, "0.75 eV": 46, "1 eV": 47, "1.25 eV": 38, "1.5 eV": 35, "2 eV": 26, "3 eV": 16, "5 eV": 10}, "plasmonic_quality_−ε1/ε2_at_633_nm": 0.11, "colour_CIELAB": {"L*": 81, "a*": 0, "b*": 4, "C*": 4}, "sunlight_absorbed_by_an_opaque_piece_percent": 39, "daylight_through_a_10_nm_film_percent": 19, "width_of_hyperbolic_range_eV": 0.0, "absorption_of_a_small_sphere_in_water_um2_per_um3": {"400 to 700 nm": 13, "700 to 1350 nm": 3.8}, "mean_interband_ε2_from_800_to_2500_nm": 42}, "ground_state": {"method": "r²SCAN", "program": "dft", "energy_above_hull_meV_per_atom": 130, "magnetic_order": "none"}, "notes_on_the_results": {"notes": ["The free electrons' plasma energy is 4.01 eV (4.3 across c and 3.4 along c). The plasmon is given for light polarised across c, where the crystal conducts best. That polarisation's ε₁ first rises through zero at 0.72 eV, but with an ε₂ of 51 that is too damped to count as a plasmon. The lowest zero that is sharp, or has little loss, is the plasmon at 16.59 eV.", "For light polarised across c, the ε₂ of the transitions between bands is already over 1 at 0.3 eV, the lowest energy that is looked at, so no onset is given. A clear window, in which it stays under 1 just above the plasmon, is looked for only where the plasmon lies under 5 eV.", "At 633 nm, depending on the polarisation, it reflects 59% across c and 61% along c, a contrast of 2 points.", "The absorption of a small sphere of it in water has no strong, clear peak between 0.5 and 5 eV, but rises to 53 μm² per μm³ by 5 eV. The sphere's plasmon needs ε₁ near −3.5 and a small ε₂.", "From 1.06 eV to 1.39 eV, ε₁ is negative for one polarisation and positive for another, and that is the widest of several such stretches. But to count as hyperbolic it has to be larger in size than ε₂ in both, and no such range is 0.05 eV wide. Within that stretch it comes nearest at 1.20 eV, where ε is −4.0 + 41i across c and 7.4 + 41i along c."]}, "run_times": {"this_property": ["r²SCAN single point with independent-particle optics (8 atoms, 432 k-points, 118 bands, k·p interpolation between the k-points): 1.9 min on 4 vCPUs (Intel Xeon)."]}}